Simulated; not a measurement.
{"formula": "NbSe2", "space_group": "R-3m", "property": "orbital make-up of the electronic states", "method": {"name": "r²SCAN+rVV10, with Löwdin's projections of the states", "program": "our DFT code", "known_error": "In our tests on 61 crystals, our DFT code and VASP agreed within 0.05 eV on a centre and 1 point on a share nine times in ten, but another choice of orbitals often changes a share by 10 to 60% of itself, and typically moves a centre by 0.1 eV, or by 0.3 for an early metal's d and 0.7 for a metal's p."}, "notes": ["Our DFT code projects the states on free atoms' orbitals, made orthogonal by Löwdin's method, and our own script averages over energy, so counts and shares are approximate.", "A shell's centre is the mean energy of the middle 80% of its filled states, over all its element's atoms, and its marks are the means around their 10% and 90% points. Its count includes its share of the bonds, so a formally empty shell has one too.", "Energies are from the Fermi level, and states are counted down to −17 eV. A shell may have gaps between its marks, so its centre is a mean and needn't be a level. Weight in a distant band can pull a mark far out, and the centre too.", "Densities of states are of both spins, and are converged to about 5%, except beside narrow peaks and in dips. Those at the Fermi level are averaged over about 0.1 eV, so beside a steep edge they take in its tail.", "The rest of the states lies in shells that aren't named, such as most elements' outer s, or in no orbital, as between the atoms. Most metals' empty p shells aren't projected on, so their neighbours' counts and shares take in part of that weight.", "These states are calculated without spin–orbit coupling, which would split Se 4p."], "values": {"filled_shells": {"Nb 4d": {"electrons_per_atom": 4.1, "centre_eV": null, "lower_mark_eV": null, "upper_mark_eV": -0.4}, "Se 4p": {"electrons_per_atom": 4.3, "centre_eV": -3.44, "lower_mark_eV": -5.3, "upper_mark_eV": -1.5}}, "states_at_the_fermi_level_per_eV_per_atom": 0.64, "mean_states_per_eV_per_atom_in_ranges_from_the_fermi_level": {"−1.5 to 0 eV": 0.36, "−0.3 to 0 eV": 0.53, "0 to 0.3 eV": 0.64, "0 to 1.5 eV": 0.59}, "shares_at_the_fermi_level_percent": {"Nb 4d": 71, "Se 4p": 26, "the rest": 3}, "states_at_the_fermi_level_per_eV_per_atom_of_its_element": {"Nb 4d": 1.36, "Se 4p": 0.25}}, "structure": {"cell": {"a": 3.48, "c": 19.349}, "sites": [["Nb", "3a", 0, 0, 0], ["Se", "6c", 0, 0, 0.2479]], "relaxed_in": "r²SCAN+rVV10", "starting_structure": "a calculated one from the Alexandria database"}, "ground_state": {"method": "r²SCAN+rVV10", "program": "our DFT code", "energy_above_hull_meV_per_atom": 55, "magnetic_order": "none"}, "notes_on_the_results": {"notes": ["Part of Nb 4d lies far down, among the s bands, which pull its lower mark down to −8.5 eV, and can pull its centre too, which comes out at −3.29 eV, so neither is given as a value.", "Within 1.5 eV of the Fermi level the density of states, per eV and atom and averaged over about 0.1 eV, is highest (0.84) at the upper end of that range. Within 1.5 eV of the Fermi level it is lowest (0.22) at −1.00 eV.", "The remaining notes are on the crystal's structure and ground state.", "The crystal lies 55 meV per atom above another structure of this formula, a measured one (COD 1539310) in space group P6_3/mmc."]}, "run_times": {"this_property": ["Our DFT code, r²SCAN+rVV10 single point with density of states (3 atoms, 12×12×12 k-mesh, 22×22×22 k-mesh for the density of states): 12 s on 16 vCPUs (Intel Xeon)."]}}